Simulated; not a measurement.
{"formula": "Er9Fe10Ge10", "space_group": "Immm", "property": "magnetic ground state among collinear orders", "method": {"name": "r²SCAN", "program": "our DFT code", "known_error": "On metals of V to Ni other than oxides and halides in our tests, it told rightly whether a magnet has a net moment or is an antiferromagnet in 82 of 96, made strong magnets' net moments 14% too large on average, and gave moments to 13 of 22 that have no magnetic order. Its competing phases and elements may have used any of our builds. Put on one zero, their energies agreed within 0.13 meV per atom in nine of ten, but about one magnetic run in fifty ended in another state."}, "notes": ["The moments are spins alone, and a site's is that within a sphere whose radius is about 0.4 of its atom's shortest bond.", "A label such as Er1 counts that element's sites, in the structure's order.", "Er is calculated as trivalent, with its 4f electrons held in the core, so their moment and levels are left out. Its PAW file is pslibrary's, regenerated with an added f projector that was set by agreement with VASP.", "r²SCAN puts the magnetic metals Cr, Fe and Co too low in energy beside many of their compounds, so one that has been made can seem unstable, most of all where that element is among its competing phases.", "Plain r²SCAN's moments in the antiferromagnetic metals that we tested were about right where the measured ones are large, but 1 to 2 μB too high where those are about 2 μB or less. Plain r²SCAN also gives moments, small or large, to many metals that have no magnetic order."], "caution": "Some of these results are doubtful; see the notes after them.", "values": {"magnetic_order_without_4f_moments": "antiferromagnetic", "kind_of_order_is_decided_in_this_method": true, "net_moment_without_4f_moments_μB_per_formula_unit": 0.0, "site_moments_without_4f_moments_μB": {"Er1": [0.27, -0.27], "Er2": [0.11, -0.11], "Er3": [0.09, -0.09], "Fe1": [2.79, -2.79], "Fe2": [2.72, -2.72]}, "list_of_orders": [{"order": "the ground state's order (spins opposed in none of the Fe1–Fe2 pairs at 2.46 Å, none of the Fe1–Fe1 pairs at 2.60 Å and all of the Fe2–Fe2 pairs at 3.95 Å)", "energy_meV_per_magnetic_atom": -55}, {"order": "spins opposed in none of the Fe1–Fe2 pairs at 2.46 Å, all of the Fe1–Fe1 pairs at 2.60 Å and all of the Fe2–Fe2 pairs at 3.95 Å", "energy_meV_per_magnetic_atom": -41}, {"order": "spins opposed in half of the Fe1–Fe2 pairs at 2.46 Å, none of the Fe1–Fe1 pairs at 2.60 Å and all of the Fe2–Fe2 pairs at 3.95 Å", "energy_meV_per_magnetic_atom": -5.9}, {"order": "parallel spins", "energy_meV_per_magnetic_atom": 0}, {"order": "spins opposed in all of the Fe1–Fe2 pairs at 2.46 Å, none of the Fe1–Fe1 pairs at 2.60 Å and all of the Fe2–Fe2 pairs at 3.95 Å", "energy_meV_per_magnetic_atom": 94}]}, "structure": {"cell": {"a": 5.443, "b": 13.316, "c": 14.059}, "sites": [["Er", "2a", 0, 0, 0], ["Er", "4g", 0, 0.2845, 0], ["Er", "4j", 0.5, 0, 0.306], ["Er", "8l", 0, 0.1465, 0.3662], ["Fe", "4j", 0.5, 0, 0.0919], ["Fe", "16o", 0.2446, 0.3578, 0.3449], ["Ge", "4f", 0.2478, 0.5, 0], ["Ge", "4h", 0, 0.3268, 0.5], ["Ge", "4i", 0, 0, 0.2141], ["Ge", "8l", 0, 0.2901, 0.2026]], "relaxed_in": "r²SCAN", "starting_structure": "a calculated one from the Materials Project"}, "ground_state": {"method": "r²SCAN", "program": "our DFT code", "energy_above_hull_meV_per_atom": 47}, "notes_on_the_results": {"notes": ["By their coarse meshes of k-points, the list's energies can be several meV off.", "Spins are parallel out to 3.79 Å, and opposed in all of the Fe2–Fe2 pairs at 3.92 Å and in none of the Fe1–Fe2 pairs at 4.17 Å. The spins form (010) layers 1.9 to 2.9 Å apart, three up and three down.", "This is the lowest state found from 74 collinear starts. The list's distances and energies, per Fe, are from rougher runs with fewer k-points, on the structure relaxed from parallel spins. With the two compared states relaxed and with the full k-points, this state lies 57 meV per Fe below parallel spins. The list leaves out further states, from −4.6 up."]}}